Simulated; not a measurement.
{"formula": "LaCu2Si", "space_group": "P6_3/mmc", "property": "plasma frequency and Fermi velocity", "method": {"name": "r²SCAN", "program": "The DFT code and BoltzTraP2 26.3.1", "known_error": "In our tests on 28 metals, its plasma frequencies missed the measured ones by 13% in the median and were mostly too high, most of all in the magnets Fe and FeSn, at 1.7 and 2.6 times the measured."}, "notes": ["BoltzTraP2 interpolated the bands from 5082 irreducible k-points. The sums over the Fermi surface are at 300 K, without spin–orbit coupling. The plasma frequency is Drude's, unscreened. All electrons are taken to have one mean free path λ, which isn't calculated. Correlations that make electrons heavier are left out.", "These are the figures of the magnetic order that is given, and can change much with that order."], "caution": "The crystal's structure or ground state is in some doubt; see the notes after the results.", "structure": {"cell": {"a": 4.12, "c": 10.125}, "sites": [["La", "2c", "1/3", "2/3", 0.25], ["Cu", "4f", "1/3", "2/3", 0.5484], ["Si", "2a", 0, 0, 0]], "relaxed_in": "r²SCAN", "starting_structure": "a calculated one from the Alexandria database"}, "values": {"plasma_frequency_eV": 4.18, "rms_fermi_velocity_1e5_m_per_s": 5.68, "resistivity_times_mean_free_path_1e-16_ohm_m2": 17.3, "lowest_plasma_frequency_eV": 3.4, "highest_plasma_frequency_eV": 4.52, "resistivity_times_mean_free_path_along_best_axis_1e-16_ohm_m2": 15.9, "resistivity_times_mean_free_path_along_worst_axis_1e-16_ohm_m2": 21.0, "spin_polarisation_of_current_percent": -10}, "ground_state": {"method": "r²SCAN", "program": "dft", "energy_above_hull_meV_per_atom": 83, "magnetic_order": "ferromagnetic", "kind_of_order_is_decided_in_this_method": false}, "notes_on_the_results": {"notes": ["The plasma frequency is 4.52 eV in the ab plane and 3.40 along c, with a root mean square of 4.18.", "The resistivity times λ is 15.9 × 10⁻¹⁶ Ω m² in the ab plane and 21.0 along c, with a harmonic mean of 17.3.", "The mean plasma frequency is 2.80 eV for the majority spin and 3.10 eV for the minority spin, which add in squares. In these sums the two spins have 0.13 and 0.25 states per eV and atom, with root-mean-square velocities of 6.46 and 5.21 × 10⁵ m/s. With one relaxation time, the current's spin polarisation is 10%, in favour of the minority spin.", "The remaining notes are on the crystal's structure and ground state.", "DFT often gives a metal weak moments that the real one lacks, so this one's may not be real."]}, "run_times": {"this_property": ["r²SCAN single point with band energies, 21 runs (8 atoms, 720 k-points, spin-polarised): from 15 s (bands at 260 k-points) to 65 s (bands at 636 k-points) on 16 vCPUs, summing to 11 min.", "BoltzTraP2, band interpolation and Boltzmann transport, 5 runs (8 atoms, 15 bands): from 9 s (48 irreducible k-points) to 43 s (1,840 irreducible k-points) on 4 vCPUs (AMD EPYC), summing to 97 s.", "BoltzTraP2, band interpolation and Boltzmann transport (8 atoms, 15 bands, 5,082 irreducible k-points): 3.5 min on 32 vCPUs (AMD EPYC).", "Together these used 4.8 vCPU-hours."]}}